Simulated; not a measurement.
{"material": "amorphous SiO₂/largely crystalline HfO₂ with an oxide layer of 50% B and 50% Ca", "family": "dipole layers between amorphous silica and largely crystalline hafnia", "design": {"dopant": "Ca", "codopant": "B", "share": 50}, "added_cations_1e14_per_cm2": {"B": 3.63, "Ca": 3.63}, "method": "Learned potentials made this structure. NEP89 quenched the two films, and PET-MAD relaxed them, and then, with every mass set to 25 u, melted the middle of the stack at 5000 K, held it at 3200 K for 4.5 ps, cooled it to 1400 K in 9 ps and then to 100 K, and relaxed it. r²SCAN at 500 eV (PAW, Γ point, dipole correction) then relaxed it for up to 12 steps, towards 0.12 eV/Å. Atoms tagged 0 stayed where the potentials put them, and those tagged 2 moved as one body. The undoped stacks' and crystalline oxides' values were calculated beforehand in the DFT code, with the same PAW files. A threshold shift is the vacuum step of a blank, which is the same stack with a layer of HfO₂, less this stack's.", "check_against_measurements": "This method missed its check: for six elements, differences between mean shifts were 0.32 V off, where 0.25 was allowed and predicting no change gives 0.44. That supports a large change's direction, and not its size. The other quantities are unchecked. No measured shift was compared for B. No measured shift was compared for Ca.", "limits": "There is no silicon channel, gate metal or fixed charge, and the layer was put at the interface by hand. The potentials have no explicit long-range electrostatics. PET-MAD's energies favour large dipoles more than r²SCAN's do, so it probably exaggerates differences between layers. The slab's free faces can set its gap. The melt's height is fixed by an assumed volume for each oxide, which the added thickness mostly repeats.", "note": "This is one small glass. Its step scatters from glass to glass by 0.6 to 1.2 V, depending on the layer, so only the mean of many is a prediction. A state's shares are as the DFT code divides it among the atoms, and another division would give other shares.", "zero_of_the_shifts": "The blank only adds HfO₂ to HfO₂, which should shift nothing, yet its vacuum step lies 0.26 ± 0.05 V from that of the stack with no layer, for an unknown cause. So the zero of these shifts is unsure by about that much, and those from the blank were mostly more negative than the measured ones.", "threshold_shift_of_all_cells_V": {"mean": -0.657, "standard_error": 0.076, "cells": 128, "mean_from_the_stack_with_no_layer": -0.392}, "r2SCAN": {"vacuum_step_hafnia_less_silica_eV": -1.895, "slab_gap_eV": 3.82, "highest_filled_state_shares": {"O": 0.94, "Si": 0.04, "Hf": 0.0, "Ca": 0.02, "B": 0.0}, "lowest_empty_state_shares": {"O": 0.4, "Si": 0.0, "Hf": 0.6, "Ca": 0.0, "B": 0.0}, "threshold_shift_V": 0.033, "largest_force_left_eV_per_angstrom": 0.104, "dopants": {"B": {"effective_coordination_number": 2.94, "oxygen_bond_angstrom": 1.367, "share_of_its_oxygens_on_Si": 0.45, "share_of_its_oxygens_on_Hf": 0.27}, "Ca": {"effective_coordination_number": 4.88, "oxygen_bond_angstrom": 2.304, "share_of_its_oxygens_on_Si": 0.32, "share_of_its_oxygens_on_Hf": 0.68}}, "Si_O_Si_bridges": 44, "oxygens_on_one_Si": 8, "O_O_bonds": 0}, "structure_from_the_learned_potentials": {"cell_angstrom": [10.5, 10.5, 28.0], "elements": "O O O O Si O Si O O O O O Si O O Si Si Si O Si Si O O O Si O Si O O Si O O O Si O O O O O Si Si O O Si O O O O O Si Si O O O O O O Si Si O Si O O O Si Si O O Si O O Si O Hf Hf O O O O O O O O O O O O Hf O O Hf Hf O O O Hf Hf O O Hf O Hf Hf O Hf Hf Hf Hf O O Hf O Hf O O O O O O O O O O Hf O O O O Hf Hf Hf Hf O O O O Hf O Hf O O Hf O O Ca O B B B O O O Ca O O O B O O O Ca Ca", "tags": "010011110010000101000110111100010010000011101100100010111111000110101101212112222211122112221222111211121121112222121111211121222112122222212111111111111111111111", "positions_angstrom": [[7.958, 3.794, 7.362], [6.232, 8.498, 9.717], [5.118, 6.359, 5.062], [9.864, 5.05, 5.811], [2.871, 9.757, 9.279], [0.815, 2.86, 9.483], [3.319, 4.668, 10.567], [6.305, 10.213, 11.656], [9.252, 0.925, 7.513], [0.346, 1.408, 5.38], [4.84, 4.518, 11.118], [6.62, 9.999, 7.376], [1.799, 3.466, 8.324], [5.679, 4.941, 7.151], [5.818, 0.955, 5.203], [0.462, 6.425, 13.346], [1.825, 1.175, 6.058], [6.201, 8.624, 11.338], [1.164, 7.209, 6.269], [4.845, 2.131, 5.754], [5.746, 4.946, 5.518], [6.528, 3.686, 9.407], [6.637, 2.416, 11.595], [1.703, 10.051, 6.063], [0.984, 1.388, 10.234], [4.884, 7.939, 11.975], [8.22, 6.372, 11.598], [7.333, 5.002, 11.649], [5.318, 7.782, 7.392], [0.31, 5.913, 6.843], [3.46, 8.271, 5.717], [0.767, 1.565, 11.776], [8.858, 8.914, 8.542], [5.643, 9.071, 8.325], [2.734, 8.795, 10.582], [2.117, 8.838, 8.142], [7.311, 4.863, 5.053], [4.976, 3.59, 5.002], [1.847, 2.175, 7.346], [2.095, 8.552, 6.544], [9.58, 7.532, 9.119], [7.254, 10.033, 15.202], [8.058, 0.683, 10.04], [9.296, 1.217, 5.884], [9.452, 6.164, 12.667], [3.159, 3.894, 9.139], [4.357, 10.012, 8.643], [9.771, 6.56, 7.868], [8.634, 6.637, 10.079], [6.4, 3.652, 7.835], [5.002, 7.804, 5.792], [8.697, 2.614, 5.308], [0.474, 7.654, 9.932], [8.28, 0.032, 5.334], [0.012, 0.209, 9.621], [7.476, 2.087, 15.169], [2.753, 6.175, 10.337], [9.098, 0.05, 8.894], [7.347, 0.939, 11.506], [1.386, 7.263, 12.32], [6.719, 10.214, 5.739], [3.318, 1.574, 5.48], [5.481, 2.404, 7.264], [8.245, 0.862, 12.911], [8.162, 0.733, 14.567], [8.514, 4.124, 5.866], [2.418, 0.736, 9.719], [6.064, 8.851, 5.114], [6.331, 3.901, 10.974], [7.43, 7.741, 12.012], [1.253, 4.799, 7.575], [1.85, 7.459, 10.777], [6.202, 2.434, 21.175], [8.844, 9.619, 18.812], [7.666, 2.432, 22.567], [10.249, 2.269, 17.246], [10.139, 4.168, 19.359], [0.949, 5.935, 21.178], [0.949, 9.439, 21.174], [0.952, 2.438, 21.184], [8.924, 9.448, 20.977], [3.713, 7.688, 22.933], [9.106, 3.823, 14.72], [10.139, 0.631, 19.378], [9.852, 7.697, 19.267], [6.519, 4.18, 22.997], [3.676, 9.449, 20.978], [0.631, 0.557, 16.636], [2.048, 6.178, 17.159], [3.711, 4.186, 22.944], [5.089, 7.683, 21.468], [7.671, 5.931, 22.566], [3.922, 3.71, 16.748], [1.274, 7.687, 22.986], [8.927, 2.435, 20.985], [5.083, 0.685, 21.467], [3.38, 2.116, 15.608], [2.129, 7.628, 19.192], [6.877, 7.738, 15.631], [10.333, 0.688, 21.469], [2.444, 1.706, 17.486], [5.892, 7.685, 17.435], [3.397, 9.276, 18.832], [6.524, 7.682, 22.993], [3.34, 5.928, 18.838], [5.904, 0.485, 17.469], [7.671, 9.436, 22.563], [3.706, 2.649, 18.782], [9.68, 0.611, 15.07], [4.918, 0.996, 15.808], [2.421, 5.935, 22.563], [6.198, 9.434, 21.178], [2.42, 2.436, 22.572], [8.959, 4.186, 22.941], [1.688, 1.178, 15.078], [1.267, 0.684, 22.996], [4.54, 0.554, 19.192], [4.699, 6.045, 17.21], [2.388, 4.171, 19.049], [4.729, 7.675, 19.298], [8.958, 0.684, 22.942], [9.889, 6.038, 17.273], [4.899, 4.398, 19.339], [8.826, 5.699, 18.9], [6.516, 0.685, 22.992], [9.91, 9.312, 17.164], [3.709, 0.688, 22.94], [1.27, 4.188, 22.998], [10.336, 7.687, 21.465], [6.002, 4.362, 17.511], [0.747, 7.688, 17.637], [10.335, 4.184, 21.472], [7.838, 0.914, 18.178], [8.926, 5.937, 20.981], [8.963, 7.688, 22.934], [3.678, 5.932, 20.981], [2.42, 9.439, 22.562], [3.676, 2.44, 20.986], [5.083, 4.181, 21.472], [6.992, 9.136, 18.282], [6.2, 5.93, 21.182], [9.064, 2.376, 18.831], [7.766, 3.904, 18.528], [1.857, 9.504, 17.492], [3.308, 5.599, 15.361], [1.254, 4.956, 13.611], [6.575, 8.856, 14.882], [7.922, 3.406, 15.189], [4.831, 7.859, 13.365], [2.448, 4.021, 11.774], [3.022, 3.514, 14.07], [4.172, 6.96, 14.041], [0.107, 2.222, 13.646], [4.621, 9.273, 17.23], [0.211, 7.021, 14.792], [5.613, 8.885, 13.961], [2.293, 4.155, 13.107], [7.111, 6.224, 18.064], [5.631, 2.403, 17.986], [7.036, 4.332, 15.767], [8.666, 6.104, 15.28], [0.901, 4.202, 17.397]]}, "structure_after_r2SCAN": {"cell_angstrom": [10.5, 10.5, 28.0], "elements": "O O O O Si O Si O O O O O Si O O Si Si Si O Si Si O O O Si O Si O O Si O O O Si O O O O O Si Si O O Si O O O O O Si Si O O O O O O Si Si O Si O O O Si Si O O Si O O Si O Hf Hf O O O O O O O O O O O O Hf O O Hf Hf O O O Hf Hf O O Hf O Hf Hf O Hf Hf Hf Hf O O Hf O Hf O O O O O O O O O O Hf O O O O Hf Hf Hf Hf O O O O Hf O Hf O O Hf O O Ca O B B B O O O Ca O O O B O O O Ca Ca", "tags": "010011110010000101000110111100010010000011101100100010111111000110101101212112222211122112221222111211121121112222121111211121222112122222212111111111111111111111", "positions_angstrom": [[7.958, 3.794, 7.362], [6.277, 8.468, 9.668], [5.118, 6.359, 5.062], [9.864, 5.05, 5.811], [2.86, 9.761, 9.268], [0.773, 2.867, 9.446], [3.24, 4.697, 10.568], [6.023, 10.173, 11.554], [9.252, 0.925, 7.513], [0.346, 1.408, 5.38], [4.746, 4.499, 11.153], [6.62, 9.999, 7.376], [1.799, 3.466, 8.324], [5.679, 4.941, 7.151], [5.818, 0.955, 5.203], [0.349, 6.476, 13.325], [1.825, 1.175, 6.058], [6.066, 8.565, 11.267], [1.164, 7.209, 6.269], [4.845, 2.131, 5.754], [5.746, 4.946, 5.518], [6.488, 3.734, 9.409], [6.502, 2.384, 11.543], [1.703, 10.051, 6.063], [0.949, 1.4, 10.188], [4.78, 7.692, 11.699], [8.113, 6.402, 11.578], [7.245, 5.015, 11.657], [5.318, 7.782, 7.392], [0.31, 5.913, 6.843], [3.46, 8.271, 5.717], [0.83, 1.593, 11.733], [8.858, 8.914, 8.542], [5.643, 9.071, 8.325], [2.669, 8.844, 10.599], [2.117, 8.838, 8.142], [7.311, 4.863, 5.053], [4.976, 3.59, 5.002], [1.847, 2.175, 7.346], [2.095, 8.552, 6.544], [9.55, 7.531, 9.112], [6.928, 9.688, 14.93], [7.869, 0.63, 9.933], [9.296, 1.217, 5.884], [9.304, 6.241, 12.709], [3.142, 3.919, 9.136], [4.357, 10.012, 8.643], [9.771, 6.56, 7.868], [8.594, 6.648, 10.082], [6.4, 3.652, 7.835], [5.002, 7.804, 5.792], [8.697, 2.614, 5.308], [0.432, 7.684, 9.92], [8.28, 0.032, 5.334], [-0.109, 0.253, 9.686], [7.205, 1.732, 14.972], [2.671, 6.206, 10.369], [9.029, 0.047, 8.875], [7.117, 0.868, 11.369], [1.244, 7.363, 12.327], [6.719, 10.214, 5.739], [3.318, 1.574, 5.48], [5.481, 2.404, 7.264], [8.054, 0.652, 12.715], [7.87, 0.385, 14.346], [8.514, 4.124, 5.866], [2.358, 0.74, 9.633], [6.064, 8.851, 5.114], [6.24, 3.906, 10.97], [7.32, 7.769, 12.002], [1.253, 4.799, 7.575], [1.782, 7.504, 10.792], [5.786, 1.947, 20.771], [8.523, 9.112, 18.417], [7.251, 1.944, 22.164], [9.951, 1.805, 16.855], [9.794, 3.688, 18.96], [0.533, 5.447, 20.774], [0.534, 8.951, 20.771], [0.536, 1.95, 20.78], [8.509, 8.96, 20.573], [3.297, 7.201, 22.53], [8.798, 3.474, 14.413], [9.803, 0.14, 18.976], [9.485, 7.197, 18.837], [6.103, 3.692, 22.593], [3.26, 8.961, 20.574], [0.328, 0.056, 16.297], [1.755, 5.641, 16.7], [3.296, 3.699, 22.54], [4.673, 7.195, 21.064], [7.256, 5.444, 22.162], [3.689, 3.196, 16.355], [0.858, 7.2, 22.583], [8.512, 1.948, 20.581], [4.667, 0.197, 21.063], [3.028, 1.61, 15.233], [1.778, 7.13, 18.693], [6.591, 7.366, 15.304], [9.917, 0.2, 21.066], [2.113, 1.26, 17.081], [5.577, 7.22, 17.113], [3.042, 8.779, 18.42], [6.109, 7.195, 22.589], [2.974, 5.446, 18.421], [5.59, 0.022, 17.111], [7.256, 8.949, 22.16], [3.384, 2.168, 18.386], [9.372, 0.156, 14.803], [4.6, 0.56, 15.463], [2.006, 5.447, 22.16], [5.783, 8.946, 20.774], [2.004, 1.948, 22.168], [8.543, 3.699, 22.537], [1.392, 0.584, 14.723], [0.852, 0.197, 22.592], [4.158, 0.076, 18.806], [4.397, 5.58, 16.84], [2.047, 3.681, 18.614], [4.37, 7.191, 18.911], [8.543, 0.196, 22.538], [9.558, 5.535, 16.829], [4.545, 3.926, 18.942], [8.527, 5.238, 18.489], [6.1, 0.197, 22.589], [9.572, 8.842, 16.771], [3.294, 0.2, 22.536], [0.855, 3.701, 22.595], [9.921, 7.2, 21.061], [5.684, 3.874, 17.145], [0.422, 7.194, 17.03], [9.92, 3.696, 21.069], [7.537, 0.419, 17.748], [8.51, 5.45, 20.577], [8.548, 7.201, 22.53], [3.263, 5.445, 20.577], [2.005, 8.952, 22.158], [3.261, 1.952, 20.582], [4.668, 3.693, 21.068], [6.64, 8.671, 17.982], [5.784, 5.443, 20.778], [8.738, 1.892, 18.406], [7.482, 3.424, 18.03], [1.552, 9.029, 17.06], [3.153, 5.146, 15.017], [1.02, 4.966, 13.455], [6.256, 8.506, 14.613], [7.603, 3.066, 14.874], [4.571, 7.532, 13.069], [2.297, 3.994, 11.67], [2.348, 3.135, 13.911], [3.895, 6.573, 13.635], [-0.18, 1.83, 13.513], [4.304, 8.795, 16.846], [0.138, 7.013, 14.818], [5.234, 8.58, 13.758], [1.888, 3.991, 12.943], [6.78, 5.748, 17.73], [5.343, 1.918, 17.677], [6.674, 4.002, 15.34], [8.306, 5.711, 14.922], [0.576, 3.718, 16.952]]}, "run_times": ["melt and quench of 2 cells with the learned potential PET-MAD, 64 runs (162 atoms): 2,116 to 6,489 s each on 4 vCPUs (AMD EPYC, Intel Xeon).", "r²SCAN relaxation, 128 runs (162 atoms): 113 to 1,052 s each on 16 vCPUs (AMD EPYC, Intel Xeon).", "HSE06 single point, 4 runs (162 atoms): 430 to 796 s each on 16 vCPUs (AMD EPYC, Intel Xeon)."]}